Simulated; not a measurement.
{"formula": "Ba4PdO6", "space_group": "R-3c", "property": "Seebeck coefficient against doping and temperature", "of": {"carriers": "electrons"}, "method": {"name": "Boltzmann equation at a constant relaxation time, on r²SCAN's bands with spin–orbit coupling", "program": "The DFT code and BoltzTraP2 26.3.1", "known_error": "In our only tests with gaps over 1 eV in r²SCAN, on three oxides and TiCoSb, whose gaps reach 2.2 eV, it fell short of all 14 measured coefficients, typically by a third."}, "notes": ["BoltzTraP2 interpolated the bands from 93 k-points that symmetry leaves distinct, and misses further points near the edges by about 1 meV.", "Each mass is that of one parabolic band with as many electrons and the same conductivity or Seebeck coefficient.", "The values without an axis are for grains of all orientations side by side.", "While one sign of carrier conducts, the coefficient depends on how the relaxation time changes with energy, and not on its length. The second set of values has scattering in proportion to the density of states, which in doped crystals missed measurements by more, nearly always falling short, and sometimes had the wrong sign.", "Doping only moves the Fermi level in the static crystal's bands, which is crude at 10²¹ per cm³. Phonon drag and polarons are left out, and whether the crystal can be so doped or so heated isn't calculated.", "The remaining notes are on the crystal's structure and ground state.", "In our tests on compounds of Rh, Ir, Pd, Pt or Au with oxygen or a halogen, the gap in r²SCAN was typically 30 to 50% narrower than HSE06's, which may itself be too wide."], "caution": "Some of these results are doubtful; see the notes after them.", "values": {"net_doping_per_cm3": [1e+18, 1e+19, 1e+20, 1e+21], "seebeck_coefficient_microvolt_per_K": {"300 K": [-768, -570, -371, -170], "600 K": [-801, -602, -403, -201], "900 K": [-813, -618, -419, -217]}, "seebeck_coefficient_with_scattering_by_density_of_states_microvolt_per_K": {"300 K": [-742, -544, -350, -175], "600 K": [-801, -602, -404, -204], "900 K": [-790, -616, -417, -215]}, "seebeck_coefficient_by_axis_microvolt_per_K": {"a": {"300 K": [-760, -562, -363, -164], "600 K": [-798, -599, -400, -199], "900 K": [-812, -617, -418, -217]}, "c": {"300 K": [-781, -583, -384, -180], "600 K": [-806, -607, -408, -205], "900 K": [-814, -619, -420, -217]}}, "conductivity_over_relaxation_time_1e18_per_ohm_m_s": {"300 K": [0.0069, 0.069, 0.69, 6.4], "600 K": [0.0052, 0.052, 0.52, 4.9], "900 K": [0.004, 0.04, 0.4, 3.8]}, "conductivity_over_relaxation_time_by_axis_1e18_per_ohm_m_s": {"a": {"300 K": [0.0065, 0.065, 0.65, 5.9], "600 K": [0.0047, 0.047, 0.47, 4.4], "900 K": [0.0036, 0.036, 0.36, 3.4]}, "c": {"300 K": [0.0076, 0.076, 0.76, 7.5], "600 K": [0.0062, 0.062, 0.62, 5.9], "900 K": [0.0049, 0.049, 0.48, 4.6]}}, "undoped_seebeck_coefficient_microvolt_per_K": {"900 K": 436}, "undoped_seebeck_coefficient_with_scattering_by_density_of_states_microvolt_per_K": {"900 K": 853}, "undoped_seebeck_coefficient_by_axis_microvolt_per_K": {"a": {"900 K": 369}, "c": {"900 K": 515}}, "undoped_conductivity_over_relaxation_time_1e18_per_ohm_m_s": {"900 K": 0.00036}, "undoped_conductivity_over_relaxation_time_by_axis_1e18_per_ohm_m_s": {"a": {"900 K": 0.00029}, "c": {"900 K": 0.00049}}, "undoped_carriers_of_each_sign_per_cm3": {"900 K": 2.5e+16}, "fermi_level_above_the_conduction_band_bottom_eV": {"300 K": [-0.17, -0.11, -0.05, 0.02], "600 K": [-0.39, -0.27, -0.15, -0.02], "900 K": [-0.62, -0.45, -0.27, -0.08]}, "conductivity_mass_in_electron_masses": {"300 K": [4.1, 4.1, 4.1, 4.4], "600 K": [5.4, 5.4, 5.4, 5.7], "900 K": [7.0, 7.0, 7.1, 7.5]}, "seebeck_mass_in_electron_masses": {"300 K": [8.4, 8.4, 8.3, 7.4], "600 K": [5.4, 5.4, 5.3, 4.8], "900 K": [4.1, 4.1, 4.0, 3.7]}, "highest_power_factor_over_relaxation_time_1e10_W_per_m_K2_s": {"300 K": 19, "600 K": 20, "900 K": 18}, "doping_at_that_power_factor_per_cm3": {"300 K": 8e+20, "600 K": 1e+21, "900 K": 1e+21}, "seebeck_coefficient_at_that_power_factor_microvolt_per_K": {"300 K": -191, "600 K": -201, "900 K": -217}, "gap_of_these_bands_eV": 1.66}, "structure": {"cell": {"a": 10.224, "c": 12.706}, "sites": [["Ba", "6a", 0, 0, 0.25], ["Ba", "18e", 0.3698, 0, 0.25], ["Pd", "6b", 0, 0, 0], ["O", "36f", 0.0216, 0.1766, 0.4058]], "relaxed_in": "r²SCAN", "starting_structure": "a calculated one from the Materials Project"}, "ground_state": {"method": "r²SCAN", "program": "dft", "energy_above_hull_meV_per_atom": 0, "magnetic_order": "none"}, "notes_on_the_results": {"notes": ["The bands have a gap of 1.66 eV, against a gap of 1.66 eV without spin–orbit coupling.", "Within 0.3 eV of their bottom, the conduction bands have minima at Γ (one valley, shared by 2 bands), at a point near k = (0, 0.33, 0.12) (one valley, 0.17 eV higher) and at Γ (one valley, 0.25 eV higher). Here k is in the reciprocal axes of the conventional cell. Valleys with a barrier of under 15 meV between them count as one.", "At 900 K and light doping, the undoped crystal's own electrons and holes shrink the second set's values, which then hang on the gap.", "The undoped values hang on the gap, and the coefficient above all on the assumption that electrons and holes have the same relaxation time. At 900 K they hold only for a perfect crystal, since a real one's defects can outnumber so few carriers. At 900 K the coefficient can be tens of μV/K off, since the sums count no state over 18 kT from the Fermi level. At 300 and 600 K the gap is too wide for the sums to give them.", "The highest power factor is sought among the dopings of 10¹⁷ to 10²¹ per cm³ that give the coefficient the carriers' own sign, and leave the Fermi level within 0.5 eV of the gap. At 600 and 900 K it is still rising at one of those limits."]}, "run_times": {"this_property": ["r²SCAN+SOC single point with band energies, 3 runs (22 atoms, 32 k-points): from 17 s (bands at 16 k-points) to 60 s (bands at 103 k-points) on 16 vCPUs, summing to 94 s.", "BoltzTraP2, band interpolation and Boltzmann transport (22 atoms, 18 bands, 93 irreducible k-points): 4 s on 4 vCPUs (AMD EPYC).", "BoltzTraP2, band interpolation and search for valleys (22 atoms, 18 bands, 93 irreducible k-points): 2 s on 4 vCPUs (AMD EPYC).", "Together these used 25 vCPU-minutes."]}}